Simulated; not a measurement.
{"formula": "ScPd4Ga", "space_group": "C2/m", "property": "Bader charges", "method": {"name": "r²SCAN, with Bader's analysis of the density", "program": "our DFT code", "known_error": "In our tests on over 100 crystals, our DFT code's and VASP's mean charges of an element differed by 0.01 e in the median, and by about 0.3 e at most, in perchlorates, where our DFT code's match a calculation with all the electrons."}, "notes": ["A Bader charge is not an oxidation state: in a salt it's usually smaller, and in an alloy it also counts how the atoms share the space.", "Our own script averages the atoms' charges, and gives any maximum of the density on a bond between two like atoms of a non-metal or metalloid to those atoms.", "Electrons between the atoms, as in an electride, count as an atom's unless the density has a maximum there."], "values": {"mean_charges_e": {"Sc": 1.63, "Pd": -0.53, "Ga": 0.47}, "mean_basin_volumes_Å3": {"Sc": 9.8, "Pd": 17.6, "Ga": 12.7}}, "structure": {"cell": {"a": 9.594, "b": 3.486, "c": 5.865, "beta": 108.6}, "sites": [["Sc", "2a", 0, 0, 0], ["Pd", "4i", 0.3368, 0, 0.1804], ["Pd", "4i", 0.3487, 0, 0.6617], ["Ga", "2c", 0, 0, 0.5]], "relaxed_in": "r²SCAN", "starting_structure": "a calculated one from the Alexandria database"}, "ground_state": {"method": "r²SCAN", "program": "our DFT code", "energy_above_hull_meV_per_atom": 78, "magnetic_order": "none"}, "run_times": {"this_property": ["Our DFT code, r²SCAN single point with Bader charges (6 atoms, 972 k-points): 39 s on 4 vCPUs (AMD EPYC)."]}}